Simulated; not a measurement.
{"formula": "ZrCu4Si2", "space_group": "P4_2/mnm", "property": "optical response and colour of a metal", "method": {"name": "r²SCAN", "program": "dft", "known_error": "In our tests on 21 metals, its reflectance near 633 nm missed the measured one by 4 percentage points in the median, but by 19 to 28 in copper, TiN and AuAl₂, and in an earlier test by 38 in VN."}, "notes": ["The spectrum is that of independent particles, without local fields or spin–orbit coupling. The free electrons' damping isn't calculated, but taken as 0.1 eV. The transitions between bands are smeared by 0.1 eV, and their lifetimes, which would smooth peaks and dips, are left out.", "A reflectance is a flat surface's at normal incidence, and the colour is that of its mirror reflection in daylight. They and ε are means over polarisations. The film is free-standing and has that mean ε, and the sunlight is AM1.5G. The sphere is far smaller than the wavelength, and a value for a range is a mean over photon energy.", "r²SCAN puts the filled d bands of Cu too high, so any transitions from them begin too low, in a true metal by some tenths of an eV.", "The lowest plasmon is taken as the first energy at which ε₁ rises through zero with an ε₂ under 2, or under 5 if that zero is sharp. The strongest peak of energy loss can lie far higher. Over 8 eV ε₁ often grazes zero, so the plasmon can be many eV wide, and another zero could have counted. Its energy hasn't been tested against measurement."], "values": {"unscreened_plasma_energy_of_free_electrons_eV": 3.98, "polarisation_of_plasmon_and_onset": "none, as they are those of the mean ε", "lowest_plasmon_eV": 17.31, "interband_onset_eV": null, "reflectance_percent": {"450 nm": 45, "550 nm": 47, "633 nm": 50, "650 nm": 51}, "permittivity_at_633_nm": {"ε1": -0.02, "ε2": 16}, "interband_ε2": {"0.5 eV": 68, "0.75 eV": 49, "1 eV": 36, "1.25 eV": 27, "1.5 eV": 20, "2 eV": 16, "3 eV": 14, "5 eV": 9.5}, "plasmonic_quality_−ε1/ε2_at_633_nm": 0.0, "colour_CIELAB": {"L*": 74, "a*": 1, "b*": 2, "C*": 2}, "sunlight_absorbed_by_an_opaque_piece_percent": 43, "daylight_through_a_10_nm_film_percent": 29, "width_of_hyperbolic_range_eV": 0.0, "absorption_of_a_small_sphere_in_water_um2_per_um3": {"400 to 700 nm": 15, "700 to 1350 nm": 6.1}, "mean_interband_ε2_from_800_to_2500_nm": 37}, "structure": {"cell": {"a": 7.042, "c": 3.788}, "sites": [["Zr", "2a", 0, 0, 0], ["Cu", "8i", 0.1564, 0.5927, 0], ["Si", "4f", 0.2851, 0.2851, 0]], "relaxed_in": "r²SCAN", "starting_structure": "a calculated one from the Alexandria database"}, "ground_state": {"method": "r²SCAN", "program": "dft", "energy_above_hull_meV_per_atom": 0, "magnetic_order": "none"}, "notes_on_the_results": {"notes": ["The free electrons' plasma energy is 3.98 eV (3.9 across c and 4.0 along c). The mean ε₁ first rises through zero at 1.96 eV, but with an ε₂ of 16 that is too damped to count as a plasmon. The lowest zero that is sharp, or has little loss, is the plasmon at 17.31 eV.", "The mean ε₂ of the transitions between bands is already over 1 at 0.3 eV, the lowest energy that is looked at, so no onset is given. A clear window, in which it stays under 1 just above the plasmon, is looked for only where the plasmon lies under 5 eV.", "At 633 nm, by axis, ε is 1.2 + 16i across c and −2.4 + 18i along c. Depending on the polarisation, it reflects 48% across c and 54% along c, a contrast of 6 points.", "The absorption of a small sphere of it in water has no strong, clear peak between 0.5 and 5 eV, but rises to 52 μm² per μm³ by 5 eV. The sphere's plasmon needs ε₁ near −3.5 and a small ε₂.", "From 3.54 eV to 4.50 eV, ε₁ is negative for one polarisation and positive for another, and that is the widest of several such stretches. But to count as hyperbolic it has to be larger in size than ε₂ in both, and no such range is 0.05 eV wide. Within that stretch it comes nearest at 4.12 eV, where ε is −1.1 + 11i across c and 2.3 + 13i along c."]}, "run_times": {"this_property": ["r²SCAN single point with independent-particle optics (14 atoms, 288 k-points, 72-point k-mesh for the optics, 167 bands, k·p interpolation between the k-points): 85 s on 4 vCPUs (AMD EPYC)."]}}